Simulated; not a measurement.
{"series": "Sc on Bi's site in different crystals", "what_changes": "the host, in order of its band gap", "about": "These values are gathered from the members' own records, and the series may have further members that aren't given here. A pair of members is compared in the methods that have both. The methods disagree on it if two put it in opposite orders, each by more than any stated margin, and it's otherwise too close to tell if one is within that margin. Signs are counted likewise. A percentage is null where the mean size is within the margin. Agreement between methods doesn't show that they're right.", "quantities": [{"quantity": "formation energy from the elements at 0 K, with the Fermi level in mid-gap, in eV", "methods_and_checks": ["The guest comes from its element at 0 K, and any atom that it replaces returns to its own, so no compound limits their chemical potentials. The Fermi level is in the middle of HSE06's gap, and each method has its own lowest charge there. The elements have r²SCAN's structures and magnetic orders in each method, but for weak moments and moves worth under 0.05 eV, and any change that r²SCAN found in a larger supercell is added in each. Unless it's noted otherwise, the r²SCAN and rev-vdW-DF2 values are VASP's, shifted by our DFT code's difference from it on single points in r²SCAN. The HSE06 value comes from the same code and supercells as its levels, with no dispersion forces. The rev-vdW-DF2 value comes from single points in VASP on r²SCAN's structures and spins, at each charge within 0.5 eV of the lowest in r²SCAN. HSE06's and rev-vdW-DF2's formation energies haven't been checked against measurements."], "members": [{"member": "BiSbTe3 (P2/m)", "note": "HSE06's value rests on elemental Sc, and a hybrid is poorly suited to a metal with partly filled d bands.", "r²SCAN+rVV10": -2.81, "HSE06": -2.97, "rev-vdW-DF2": -2.41}, {"member": "Bi2Se3 (R-3m)", "note": "HSE06's value rests on elemental Sc, and a hybrid is poorly suited to a metal with partly filled d bands.", "r²SCAN+rVV10": -3.61, "HSE06": -3.81, "rev-vdW-DF2": -3.2}, {"member": "Bi2Te3 (R-3m)", "note": "HSE06's value rests on elemental Sc, and a hybrid is poorly suited to a metal with partly filled d bands.", "r²SCAN+rVV10": -2.75, "HSE06": -2.92, "rev-vdW-DF2": -2.29}], "agreement": {"margin": 0.1, "all methods": {"on_each_member's_sign": {"agree": 3, "disagree": 0}, "on_each_pair's_order": {"agree": 2, "disagree": 0, "too_close_to_tell": 1}}, "HSE06 against r²SCAN+rVV10": {"on_each_member's_sign": {"agree": 3, "disagree": 0}, "on_each_pair's_order": {"agree": 2, "disagree": 0, "too_close_to_tell": 1}, "mean_difference": -0.177, "mean_absolute_difference_as_percent_of_the_mean_size": 5.8, "mean_absolute_difference_in_changes_between_members_as_percent_of_their_mean_size": 4.7}, "rev-vdW-DF2 against r²SCAN+rVV10": {"on_each_member's_sign": {"agree": 3, "disagree": 0}, "on_each_pair's_order": {"agree": 2, "disagree": 0, "too_close_to_tell": 1}, "mean_difference": 0.423, "mean_absolute_difference_as_percent_of_the_mean_size": 13.8, "mean_absolute_difference_in_changes_between_members_as_percent_of_their_mean_size": 7.0}}}]}